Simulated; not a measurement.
{"formula": "CdSe", "space_group": "P6_3mc", "property": "Seebeck coefficient against doping and temperature", "of": {"carriers": "electrons"}, "method": {"name": "Boltzmann equation at a constant relaxation time, on HSE06's bands with spin–orbit coupling, as our own script fitted them to its levels and r²SCAN's", "program": "The DFT code and BoltzTraP2 26.3.1", "known_error": "In our tests on 16 doped crystals with gaps under 1 eV in r²SCAN, it missed 66 measured coefficients by 20 μV/K in the median, and nine in ten by under 70. Our checks add no k-points between the lines that a note describes, so a value can occasionally be off by several times what they show, above all where many bands cross near an edge, as in a supercell."}, "notes": ["Each mass is that of one parabolic band with as many electrons and the same conductivity or Seebeck coefficient.", "The values without an axis are for grains of all orientations side by side.", "While one sign of carrier conducts, the coefficient depends on how the relaxation time changes with energy, and not on its length. The second set of values has scattering in proportion to the density of states, which in doped crystals missed measurements by more, nearly always falling short, and sometimes had the wrong sign.", "The highest power factor is sought among the dopings of 10¹⁷ to 10²¹ per cm³ that give the coefficient the carriers' own sign, and leave the Fermi level within 0.5 eV of the gap.", "Doping only moves the Fermi level in the static crystal's bands, which is crude at 10²¹ per cm³. Phonon drag and polarons are left out, and whether the crystal can be so doped or so heated isn't calculated.", "The remaining notes are on the crystal's structure and ground state.", "A crystal with this formula and space group has been made, but this one began from another, predicted structure, and needn't have the same arrangement of atoms."], "caution": "Some of these results are doubtful; see the notes after them.", "values": {"net_doping_per_cm3": [1e+18, 1e+19, 1e+20, 1e+21], "seebeck_coefficient_microvolt_per_K": {"300 K": [-220, -74, null, null], "600 K": [-308, -134, null, null], "900 K": [-365, -181, -61, null]}, "seebeck_coefficient_with_scattering_by_density_of_states_microvolt_per_K": {"300 K": [-174, -41, null, null], "600 K": [-254, -86, null, null], "900 K": [-305, -124, -17, null]}, "seebeck_coefficient_by_axis_microvolt_per_K": {"a": {"300 K": [-219, -74, null, null], "600 K": [-308, -135, null, null], "900 K": [-365, -181, -61, null]}, "c": {"300 K": [-220, -73, null, null], "600 K": [-308, -134, null, null], "900 K": [-365, -181, -61, null]}}, "conductivity_over_relaxation_time_1e18_per_ohm_m_s": {"300 K": [0.23, 2.1, null, null], "600 K": [0.22, 2.0, null, null], "900 K": [0.2, 1.9, 14, null]}, "conductivity_over_relaxation_time_by_axis_1e18_per_ohm_m_s": {"a": {"300 K": [0.23, 2.1, null, null], "600 K": [0.21, 2.0, null, null], "900 K": [0.2, 1.9, 14, null]}, "c": {"300 K": [0.24, 2.2, null, null], "600 K": [0.22, 2.1, null, null], "900 K": [0.21, 2.0, 15, null]}}, "undoped_seebeck_coefficient_microvolt_per_K": {"900 K": -615}, "undoped_seebeck_coefficient_with_scattering_by_density_of_states_microvolt_per_K": {"900 K": -791}, "undoped_seebeck_coefficient_by_axis_microvolt_per_K": {"a": {"900 K": -612}, "c": {"900 K": -621}}, "undoped_conductivity_over_relaxation_time_1e18_per_ohm_m_s": {"900 K": 0.00072}, "undoped_conductivity_over_relaxation_time_by_axis_1e18_per_ohm_m_s": {"a": {"900 K": 0.00071}, "c": {"900 K": 0.00075}}, "undoped_carriers_of_each_sign_per_cm3": {"900 K": 3100000000000000.0}, "fermi_level_above_the_conduction_band_bottom_eV": {"300 K": [0.01, 0.14, null, null], "600 K": [-0.05, 0.12, null, null], "900 K": [-0.13, 0.08, 0.5, null]}, "conductivity_mass_in_electron_masses": {"300 K": [0.12, 0.13, null, null], "600 K": [0.13, 0.14, null, null], "900 K": [0.14, 0.15, 0.2, null]}, "seebeck_mass_in_electron_masses": {"300 K": [0.11, 0.12, null, null], "600 K": [0.12, 0.12, null, null], "900 K": [0.12, 0.13, 0.15, null]}, "highest_power_factor_over_relaxation_time_1e10_W_per_m_K2_s": {"300 K": 1.3, "600 K": 3.6, "900 K": 6.6}, "doping_at_that_power_factor_per_cm3": {"300 K": 3e+18, "600 K": 1e+19, "900 K": 2e+19}, "seebeck_coefficient_at_that_power_factor_microvolt_per_K": {"300 K": -136, "600 K": -134, "900 K": -133}, "gap_of_these_bands_eV": 1.43}, "structure": {"cell": {"a": 4.316, "c": 14.081}, "sites": [["Cd", "2a", 0, 0, 0], ["Cd", "2b", "1/3", "2/3", 0.2501], ["Se", "2a", 0, 0, 0.1877], ["Se", "2b", "1/3", "2/3", 0.4379]], "relaxed_in": "r²SCAN+rVV10", "starting_structure": "a calculated one from the Open Quantum Materials Database"}, "ground_state": {"method": "r²SCAN+rVV10", "program": "dft", "energy_above_hull_meV_per_atom": 0, "magnetic_order": "none"}, "notes_on_the_results": {"notes": ["The bands are r²SCAN's, corrected by a fit to HSE06's own levels at 38 k-points. Near the edges the fit misses a point that is left out of it by about 2 meV, on average.", "The bands have a gap of 1.43 eV, against a gap of 0.99 eV in r²SCAN with spin–orbit coupling.", "The sums count the calculated bands' states within 1.2 eV of the band edges, with BoltzTraP2's limit on the Fermi function's argument (fd._FD_XMAX) set to 60. For the second set, our script finds the mean squared velocity at each energy in bins of 0.005 meV, on up to eight randomly shifted k-meshes.", "BoltzTraP2 interpolated the bands from 110 k-points that symmetry leaves distinct, and misses further points near the edges by about 1 meV. The crystal's lattice planes lie up to 14.1 Å apart, so each k-point near a band edge was put on a line of 12 across the zone, at right angles to those planes. As a check, the sums were repeated with lines of half as many, and with a Fourier series that is smoother from one line to the next, each time with other random shifts. That changes the given tables of Seebeck coefficients and conductivities by 3% or less, with a coefficient's size taken as at least 86 μV/K and at most 500.", "The undoped values hang on the gap, and the coefficient above all on the assumption that electrons and holes have the same relaxation time. At 900 K they hold only for a perfect crystal, since a real one's defects can outnumber so few carriers. At 300 and 600 K so few carriers cross the gap that they aren't given.", "A null Seebeck coefficient at one doping is where the Fermi level would lie over 0.5 eV beyond the gap, which wasn't calculated.", "The remaining notes are on the crystal's structure and ground state.", "At its size, the gap in r²SCAN+rVV10 is typically 20 to 40% too narrow, by our tests, and can be under half the real one."]}, "run_times": {"this_property": ["r²SCAN single point, 2 runs (8 atoms): 8 s (54 k-points) and 14 s (243 k-points) on 4 vCPUs (AMD EPYC).", "r²SCAN single point with band energies, 2 runs (8 atoms, 54 k-points): 9 s (bands at 3 k-points) and 13 s (bands at 46 k-points) on 4 vCPUs (AMD EPYC).", "r²SCAN+SOC single point with band energies, 4 runs (8 atoms, 54 k-points): from 16 s (bands at 16 k-points) to 41 s (bands at 63 k-points) on 16 vCPUs, summing to 98 s.", "r²SCAN+SOC single point with band energies, 2 runs (8 atoms, 54 k-points): 29 s (bands at 3 k-points) and 35 s (bands at 8 k-points) on 4 vCPUs (AMD EPYC).", "Gaussian-process model of a hybrid's correction to the bands, 3 runs: 1 to 2 s each on 4 vCPUs (AMD EPYC), summing to 4 s.", "HSE06+SOC single point with band energies, 4 runs (8 atoms, 32 k-points, light settings): from 1.7 min (bands at 6 k-points) to 2.2 min (bands at 9 k-points) on 32 vCPUs (AMD EPYC), summing to 8.0 min.", "BoltzTraP2, band interpolation and Boltzmann transport, 3 runs (8 atoms, 22 bands): from 13 s (110 irreducible k-points) to 15 s (86 irreducible k-points) on 4 vCPUs (AMD EPYC), summing to 42 s.", "Together these used 4.9 vCPU-hours."]}}